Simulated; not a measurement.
{"formula": "CrThSe3", "space_group": "Pnma", "property": "band gap and magnetic moments under pressure", "method": {"name": "r²SCAN, from cells of slightly less and more volume with the shape and atoms relaxed, at 0 K", "program": "dft", "known_error": "In our tests of r²SCAN on nine mostly stiff crystals without moments, the gap's dE/d ln V was on average 1.0 eV from the measured one and its dE/dP 7 meV per GPa, though a soft crystal's error per GPa can be many times that, and those tests say nothing of a magnet's slopes."}, "notes": ["The slopes leave out spin–orbit coupling, which can change them.", "The remaining notes are on the crystal's structure and ground state.", "r²SCAN can choose the wrong magnetic order, or give one to a crystal that really has none.", "r²SCAN puts the magnetic metals Cr, Fe and Co too low in energy beside many of their compounds, so this crystal's energy above the hull may be too high."], "caution": "The crystal's structure or ground state is in some doubt; see the notes after the results.", "values": {"gap_slope_with_pressure_meV_per_GPa": -34.9, "gap_slope_with_log_volume_eV": 2.36, "least_direct_gap_slope_with_log_volume_eV": 1.95, "log_moment_slope_with_log_volume": 0.13, "hydrostatic_bulk_modulus_GPa": 67.7}, "structure": {"cell": {"a": 7.791, "b": 9.353, "c": 6.545}, "sites": [["Cr", "4a", 0, 0, 0], ["Th", "4c", 0.1213, 0.25, 0.448], ["Se", "4c", 0.4587, 0.25, 0.6428], ["Se", "8d", 0.1677, 0.5579, 0.6714]], "relaxed_in": "r²SCAN", "starting_structure": "a calculated one from the Materials Project"}, "ground_state": {"method": "r²SCAN", "program": "dft", "energy_above_hull_meV_per_atom": 3, "band_gap_eV": 0.38, "band_gap_with_spin_orbit_eV": 0.38, "magnetic_order": "ferromagnetic"}, "notes_on_the_results": {"notes": ["With 1% less and more volume (steps of 0.01 in ln V), and the shape and atoms relaxed, in the same magnetic order, the pressure changes by +0.69 and −0.66 GPa, which is a bulk modulus of 67.7 GPa. Each 1% of volume changes a by 0.28%, b by 0.20% and c by 0.52%.", "The r²SCAN gap changes by −23 meV when squeezed and by +24 meV when stretched, so dE/d ln V is 2.36 eV and dE/dP is −34.9 meV per GPa.", "The least direct gap changes by −19 meV when squeezed and by +20 meV when stretched, so its dE/d ln V is 1.95 eV and its dE/dP is −28.8 meV per GPa.", "The integral of the spin density's size, which is 0.87 μB per atom, changes by −0.13% when squeezed and by +0.13% when stretched, so d ln m/d ln V is 0.13. The net moment doesn't change.", "The remaining notes are on the crystal's structure and ground state.", "Learned potentials relaxed some other structures of this formula and put them higher, and DFT didn't calculate them, so one may still be lower.", "Without a U, the gap in r²SCAN of a compound with moments on an open d shell can be several times too narrow."]}, "run_times": {"this_property": ["r²SCAN relaxation in a fixed cell, 8 runs (20 atoms, 80 k-points, spin-polarised): from 28 s (1 step) to 80 s (5 steps) on 16 vCPUs, summing to 6.8 min.", "r²SCAN single point with band energies, 3 runs (20 atoms, 80 k-points, spin-polarised): from 60 s (bands at 58 k-points) to 62 s (bands at 57 k-points) on 16 vCPUs (Intel Xeon), summing to 3.1 min.", "Together these used 2.6 vCPU-hours."]}}